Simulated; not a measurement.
{"series": "Wet etching by HF, with 6 further water molecules: Si–OSi(OH)₃, with OH or F on the centre", "what_changes": "the number of F groups on the centre", "about": "These values are gathered from the members' own records, and the series may have further members that aren't given here. A pair of members is compared in the methods that have both. The methods disagree on it if two put it in opposite orders, each by more than any stated margin, and it's otherwise too close to tell if one is within that margin. Signs are counted likewise. A percentage is null where the mean size is within the margin. Agreement between methods doesn't show that they're right.", "quantities": [{"quantity": "the free-energy barrier at 25 °C, in kJ/mol, as the largest rise from the separate reactants, their complex or an intermediate", "methods_and_checks": ["Each cluster is a free molecule, whose name gives the bond that breaks after a dash, or as atoms 1 and 2 of its SMILES, and one step's rate isn't a film's etch rate. The functionals' values are def2-TZVPD single points by PySCF 2.15.1, in SMD water unless another continuum is named, on B3LYP-D4's structures, which a learned potential proposed, and with B3LYP-D4's vibrations. Any CCSD(T) is Psi4 1.11's DLPNO, with MP2's correction to the basis limit and ωB97M-V's solvation. The separate reactants are the cluster alone, and the etchant with its waters, each at 1 mol/L but for water, which is pure. Every method's barrier is along the path whose top is the lowest found by ωB97M-V, though it may start from a minimum beside that path, and every method's highest free energy is on that same path, which needn't be the lowest by the other methods. These calculations missed their check against measurements. ωB97M-V's barriers are 13 kJ/mol (17%) off on average for molecules in water, and order 49 of 53 clearly different pairs rightly, but its differences are about as far off as the measured ones are large. Against films' etch rates it's 27 kJ/mol (30%) off for Si, Ge and their compounds, and 44 (54%) too low for metals' oxides. It orders only 24 of 35 clear pairs of films rightly, and wrongly makes nitride faster than silica in dilute HF, and Ge slower than Si in H₂O₂."], "members": [{"member": "Si(OH)₃–OSi(OH)₃", "note": "Associative.", "ωB97M-V": 44.5, "PBE0-D3(BJ)": 42.7, "r²SCAN-D4": 37.4, "LC-ωPBE-D3(BJ)": 50.9, "ωB97M-V in C-PCM": 55.5}, {"member": "Si(OH)₂F–OSi(OH)₃", "note": "Associative.", "ωB97M-V": 30.9, "PBE0-D3(BJ)": 35.2, "r²SCAN-D4": 29.2, "LC-ωPBE-D3(BJ)": 41.3, "ωB97M-V in C-PCM": 40.9}, {"member": "SiF₃–OSi(OH)₃", "note": "Associative.", "ωB97M-V": 25.2, "PBE0-D3(BJ)": 33.1, "r²SCAN-D4": 28.4, "LC-ωPBE-D3(BJ)": 29.7, "ωB97M-V in C-PCM": 36.4}], "agreement": {"margin": 4.0, "all methods": {"on_each_member's_sign": {"agree": 3, "disagree": 0}, "on_each_pair's_order": {"agree": 2, "disagree": 0, "too_close_to_tell": 1}}, "PBE0-D3(BJ) against ωB97M-V": {"on_each_member's_sign": {"agree": 3, "disagree": 0}, "on_each_pair's_order": {"agree": 2, "disagree": 0, "too_close_to_tell": 1}, "mean_difference": 3.47, "mean_absolute_difference_as_percent_of_the_mean_size": 13.9, "mean_absolute_difference_in_changes_between_members_as_percent_of_their_mean_size": 50.3}, "r²SCAN-D4 against ωB97M-V": {"on_each_member's_sign": {"agree": 3, "disagree": 0}, "on_each_pair's_order": {"agree": 2, "disagree": 0, "too_close_to_tell": 1}, "mean_difference": -1.87, "mean_absolute_difference_as_percent_of_the_mean_size": 11.9, "mean_absolute_difference_in_changes_between_members_as_percent_of_their_mean_size": 53.4}, "LC-ωPBE-D3(BJ) against ωB97M-V": {"on_each_member's_sign": {"agree": 3, "disagree": 0}, "on_each_pair's_order": {"agree": 3, "disagree": 0}, "mean_difference": 7.1, "mean_absolute_difference_as_percent_of_the_mean_size": 21.2, "mean_absolute_difference_in_changes_between_members_as_percent_of_their_mean_size": 30.6}, "ωB97M-V in C-PCM against ωB97M-V": {"on_each_member's_sign": {"agree": 3, "disagree": 0}, "on_each_pair's_order": {"agree": 3, "disagree": 0}, "mean_difference": 10.7, "mean_absolute_difference_as_percent_of_the_mean_size": 32.0, "mean_absolute_difference_in_changes_between_members_as_percent_of_their_mean_size": 6.2}}}, {"quantity": "the path's highest free energy above the separate reactants at 25 °C, in kJ/mol", "methods_and_checks": ["Each cluster is a free molecule, whose name gives the bond that breaks after a dash, or as atoms 1 and 2 of its SMILES, and one step's rate isn't a film's etch rate. The functionals' values are def2-TZVPD single points by PySCF 2.15.1, in SMD water unless another continuum is named, on B3LYP-D4's structures, which a learned potential proposed, and with B3LYP-D4's vibrations. Any CCSD(T) is Psi4 1.11's DLPNO, with MP2's correction to the basis limit and ωB97M-V's solvation. The separate reactants are the cluster alone, and the etchant with its waters, each at 1 mol/L but for water, which is pure. Every method's barrier is along the path whose top is the lowest found by ωB97M-V, though it may start from a minimum beside that path, and every method's highest free energy is on that same path, which needn't be the lowest by the other methods. These calculations missed their check against measurements. ωB97M-V's barriers are 13 kJ/mol (17%) off on average for molecules in water, and order 49 of 53 clearly different pairs rightly, but its differences are about as far off as the measured ones are large. Against films' etch rates it's 27 kJ/mol (30%) off for Si, Ge and their compounds, and 44 (54%) too low for metals' oxides. It orders only 24 of 35 clear pairs of films rightly, and wrongly makes nitride faster than silica in dilute HF, and Ge slower than Si in H₂O₂."], "members": [{"member": "Si(OH)₃–OSi(OH)₃", "ωB97M-V": 44.5, "PBE0-D3(BJ)": 42.7, "r²SCAN-D4": 32.1, "LC-ωPBE-D3(BJ)": 50.9, "ωB97M-V in C-PCM": 55.5}, {"member": "Si(OH)₂F–OSi(OH)₃", "ωB97M-V": 30.9, "PBE0-D3(BJ)": 35.0, "r²SCAN-D4": 26.8, "LC-ωPBE-D3(BJ)": 41.3, "ωB97M-V in C-PCM": 40.9}, {"member": "SiF₃–OSi(OH)₃", "ωB97M-V": 23.5, "PBE0-D3(BJ)": 26.2, "r²SCAN-D4": 14.5, "LC-ωPBE-D3(BJ)": 29.7, "ωB97M-V in C-PCM": 36.4}], "agreement": {"margin": 4.0, "all methods": {"on_each_member's_sign": {"agree": 3, "disagree": 0}, "on_each_pair's_order": {"agree": 3, "disagree": 0}}, "PBE0-D3(BJ) against ωB97M-V": {"on_each_member's_sign": {"agree": 3, "disagree": 0}, "on_each_pair's_order": {"agree": 3, "disagree": 0}, "mean_difference": 1.67, "mean_absolute_difference_as_percent_of_the_mean_size": 8.7, "mean_absolute_difference_in_changes_between_members_as_percent_of_their_mean_size": 28.1}, "r²SCAN-D4 against ωB97M-V": {"on_each_member's_sign": {"agree": 3, "disagree": 0}, "on_each_pair's_order": {"agree": 3, "disagree": 0}, "mean_difference": -8.5, "mean_absolute_difference_as_percent_of_the_mean_size": 25.8, "mean_absolute_difference_in_changes_between_members_as_percent_of_their_mean_size": 39.5}, "LC-ωPBE-D3(BJ) against ωB97M-V": {"on_each_member's_sign": {"agree": 3, "disagree": 0}, "on_each_pair's_order": {"agree": 3, "disagree": 0}, "mean_difference": 7.67, "mean_absolute_difference_as_percent_of_the_mean_size": 23.3, "mean_absolute_difference_in_changes_between_members_as_percent_of_their_mean_size": 20.0}, "ωB97M-V in C-PCM against ωB97M-V": {"on_each_member's_sign": {"agree": 3, "disagree": 0}, "on_each_pair's_order": {"agree": 3, "disagree": 0}, "mean_difference": 11.3, "mean_absolute_difference_as_percent_of_the_mean_size": 34.3, "mean_absolute_difference_in_changes_between_members_as_percent_of_their_mean_size": 13.8}}}, {"quantity": "the free energy of the whole reaction with the neutral reagent, between separate molecules with no explicit water at 25 °C, in kJ/mol", "methods_and_checks": ["Each cluster is a free molecule, whose name gives the bond that breaks after a dash, or as atoms 1 and 2 of its SMILES, and one step's rate isn't a film's etch rate. The functionals' values are def2-TZVPD single points by PySCF 2.15.1, in SMD water unless another continuum is named, on B3LYP-D4's structures, which a learned potential proposed, and with B3LYP-D4's vibrations. Any CCSD(T) is Psi4 1.11's DLPNO, with MP2's correction to the basis limit and ωB97M-V's solvation. The separate reactants are the cluster alone, and the etchant with its waters, each at 1 mol/L but for water, which is pure.", "Against eight measured equilibria, ωB97M-V's net reactions are 28 kJ/mol (109%) too favourable for the four in which HF replaces a borate's OH, and 6 (47%) off on average for the rest.", "Against the NBS tables (Wagman et al., J. Phys. Chem. Ref. Data 11, Suppl. 2, 1982), ωB97M-V in SMD hydrates a lone HF 14 kJ/mol (43%) too weakly, and a water 4 kJ/mol (16%) too strongly, which by itself makes the side with HF too high."], "members": [{"member": "Si(OH)₃–OSi(OH)₃", "ωB97M-V": -34.1, "PBE0-D3(BJ)": -32.7, "r²SCAN-D4": -37.0, "LC-ωPBE-D3(BJ)": -31.2, "CCSD(T)": -33.4, "ωB97M-V in C-PCM": -30.8}, {"member": "Si(OH)₂F–OSi(OH)₃", "ωB97M-V": -26.9, "PBE0-D3(BJ)": -25.4, "r²SCAN-D4": -29.9, "LC-ωPBE-D3(BJ)": -23.7, "CCSD(T)": -26.3, "ωB97M-V in C-PCM": -23.3}, {"member": "SiF₃–OSi(OH)₃", "ωB97M-V": -12.5, "PBE0-D3(BJ)": -11.0, "r²SCAN-D4": -15.7, "LC-ωPBE-D3(BJ)": -8.5, "CCSD(T)": -12.9, "ωB97M-V in C-PCM": -8.7}], "agreement": {"margin": 4.0, "all methods": {"on_each_member's_sign": {"agree": 3, "disagree": 0}, "on_each_pair's_order": {"agree": 3, "disagree": 0}}, "PBE0-D3(BJ) against ωB97M-V": {"on_each_member's_sign": {"agree": 3, "disagree": 0}, "on_each_pair's_order": {"agree": 3, "disagree": 0}, "mean_difference": 1.47, "mean_absolute_difference_as_percent_of_the_mean_size": 6.0, "mean_absolute_difference_in_changes_between_members_as_percent_of_their_mean_size": 0.5}, "r²SCAN-D4 against ωB97M-V": {"on_each_member's_sign": {"agree": 3, "disagree": 0}, "on_each_pair's_order": {"agree": 3, "disagree": 0}, "mean_difference": -3.03, "mean_absolute_difference_as_percent_of_the_mean_size": 12.4, "mean_absolute_difference_in_changes_between_members_as_percent_of_their_mean_size": 1.4}, "LC-ωPBE-D3(BJ) against ωB97M-V": {"on_each_member's_sign": {"agree": 3, "disagree": 0}, "on_each_pair's_order": {"agree": 3, "disagree": 0}, "mean_difference": 3.37, "mean_absolute_difference_as_percent_of_the_mean_size": 13.7, "mean_absolute_difference_in_changes_between_members_as_percent_of_their_mean_size": 5.1}, "CCSD(T) against ωB97M-V": {"on_each_member's_sign": {"agree": 3, "disagree": 0}, "on_each_pair's_order": {"agree": 3, "disagree": 0}, "mean_difference": 0.3, "mean_absolute_difference_as_percent_of_the_mean_size": 2.3, "mean_absolute_difference_in_changes_between_members_as_percent_of_their_mean_size": 5.1}, "ωB97M-V in C-PCM against ωB97M-V": {"on_each_member's_sign": {"agree": 3, "disagree": 0}, "on_each_pair's_order": {"agree": 3, "disagree": 0}, "mean_difference": 3.57, "mean_absolute_difference_as_percent_of_the_mean_size": 14.6, "mean_absolute_difference_in_changes_between_members_as_percent_of_their_mean_size": 2.3}}}]}